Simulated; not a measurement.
{"formula": "BiAl2Te4", "space_group": "P4/nnc", "property": "effective masses", "method": {"name": "r²SCAN+rVV10 without spin–orbit coupling or phonons, as the bare bands' conductivity masses, averaged over each edge's carriers at 300 K", "program": "The DFT code and BoltzTraP2 26.3.1", "known_error": "Without spin–orbit coupling, masses in compounds of Tl, Pb, Bi, Po or At can be far off, and in our tests on two lead chalcogenides were about four times the measured ones or more."}, "notes": ["A carrier's mass is the harmonic mean over directions.", "The distance to the next band is the least at one k-point, among the states within 0.1 eV of the edge.", "Spin–orbit coupling on its heavy atoms can change the masses markedly.", "Spin–orbit coupling splits a degenerate valence top, and can make the holes' density-of-states mass lighter.", "Coordinates of k are in the reciprocal axes of the conventional cell.", "The remaining notes are on the crystal's structure and ground state.", "Without spin–orbit coupling, the gap in r²SCAN+rVV10 of a compound of Pb, Bi or Po can be far wider than the real one, as it is in PbTe and Bi₂Te₃.", "With spin–orbit coupling a gap in r²SCAN+rVV10 is usually too narrow, so it needn't be nearer the real one than the gap without."], "caution": "The crystal's structure or ground state is in some doubt; see the notes after the results.", "structure": {"origin_choice": 2, "cell": {"a": 8.326, "c": 13.479}, "sites": [["Bi", "4e", 0.25, 0.25, 0.1327], ["Al", "4c", 0.25, 0.75, 0.75], ["Al", "4d", 0.25, 0.75, 0], ["Te", "16k", 0.0706, 0.5853, 0.1254]], "relaxed_in": "r²SCAN+rVV10", "starting_structure": "a guess, made by putting other elements into another crystal's structure, and relaxing or resizing it with learned potentials"}, "values": {"electron_mass_mₑ": 1.1, "electron_masses_by_direction_mₑ": {"in the ab plane": 1.1, "along c": 0.99}, "electron_density_of_states_mass_mₑ": 3.7, "effective_density_of_conduction_states_at_300_K_per_cm3": 1.8e+20, "conduction_bottom_at": "near k = (0.24, 0.09, 0.49)", "distance_to_the_next_conduction_band_eV": 0.0, "hole_mass_mₑ": 0.57, "hole_masses_by_direction_mₑ": {"in the ab plane": 0.44, "along c": 1.4}, "hole_density_of_states_mass_mₑ": 1.2, "effective_density_of_valence_states_at_300_K_per_cm3": 3.4e+19, "valence_top_at": "M", "distance_to_the_next_valence_band_eV": 0.0}, "ground_state": {"method": "r²SCAN+rVV10", "program": "dft", "energy_above_hull_meV_per_atom": 0, "magnetic_order": "none"}, "notes_on_the_results": {"notes": ["Two bands meet at the valence top, to within 5 meV.", "The remaining notes are on the crystal's structure and ground state.", "The ground state's band edges weren't searched for again with spin–orbit coupling, so its gap with that may be too wide."]}, "run_times": {"this_property": ["r²SCAN+rVV10 single point with band energies, 6 runs (28 atoms, 18 k-points): from 15 s (bands at 12 k-points) to 2.1 min (bands at 320 k-points) on 16 vCPUs (AMD EPYC), summing to 7.5 min.", "r²SCAN+rVV10 single point with band energies (28 atoms, 18 k-points, bands at 1 k-point): 13 s on 4 vCPUs (AMD EPYC).", "BoltzTraP2, band interpolation and Boltzmann transport (28 atoms, 12 bands, 564 irreducible k-points): 8 s on 4 vCPUs (Intel Xeon).", "Together these used 2.0 vCPU-hours."]}}